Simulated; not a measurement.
{"formula": "Ti3C2", "space_group": "P6_3/mmc", "property": "electric field gradients and quadrupole couplings", "method": {"name": "r²SCAN", "program": "dft", "known_error": "In our tests on 74 crystals, 83 quadrupole couplings of various elements lay typically 10% from the measured ones, and within 25% four times in five, though small ones can be far off."}, "notes": ["The gradients are for atoms at rest. Vzz is the tensor's principal value of largest size. A coupling is the size of eQVzz/h, for the isotope's tabulated quadrupole moment Q (Stone, IAEA, INDC(NDS)-0833, 2021). A site's number counts its element's sites in the structure's order."], "caution": "Some of these results are doubtful; see the notes after them.", "structure": {"cell": {"a": 3.064, "c": 15.122}, "sites": [["Ti", "2a", 0, 0, 0], ["Ti", "4f", "1/3", "2/3", 0.1558], ["C", "4f", "1/3", "2/3", 0.5858]], "relaxed_in": "r²SCAN", "starting_structure": "a calculated one from the Materials Project"}, "values": {"sites": {"Ti1": {"Vzz_1e21_V_per_m2": 0.14, "asymmetry": 0.0, "Vzz_axis": "along c", "isotope": "49Ti", "quadrupole_coupling_size_MHz": 0.812, "highest_NQR_line_MHz": 0.174}, "Ti2": {"Vzz_1e21_V_per_m2": 4.83, "asymmetry": 0.0, "Vzz_axis": "along c", "isotope": "49Ti", "quadrupole_coupling_size_MHz": 28.9, "highest_NQR_line_MHz": 6.18}, "C": {"Vzz_1e21_V_per_m2": 0.4, "asymmetry": 0.0}}}, "ground_state": {"method": "r²SCAN", "program": "dft", "energy_above_hull_meV_per_atom": 89, "magnetic_order": "none"}, "notes_on_the_results": {"notes": ["At C, a coarser mesh of k-points may change the gradient by up to a quarter, or by 0.04 × 10²¹ V/m² where it is small.", "The remaining notes are on the crystal's structure and ground state.", "The crystal lies 89 meV per atom above another structure of this formula, one from Alexandria in space group Fddd."]}, "run_times": {"this_property": ["r²SCAN single point with electric field gradients (10 atoms, 4,374 k-points): 10 s on 16 vCPUs (AMD EPYC).", "r²SCAN single point with electric field gradients (10 atoms, 2,205 k-points): 14 s on 4 vCPUs (AMD EPYC).", "Together these used 3.6 vCPU-minutes."]}}